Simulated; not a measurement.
{"formula": "La2AuSb", "space_group": "Cmcm", "property": "Mössbauer parameters", "of": {"nucleus": "121Sb"}, "method": {"name": "r²SCAN+rVV10", "program": "dft", "known_error": "In our tests its isomer shifts missed 16 measured ones by 0.5 mm/s on average, and its quadrupole couplings missed 83 measured ones of various elements, three of them Sb's, by 10% in the median."}, "notes": ["The parameters are for atoms at rest. Velocities are for the γ ray of 37.13 keV. The coupling is eQVzz, for the ground level's tabulated quadrupole moment Q of −543 mb (Stone, IAEA, INDC(NDS)-0833, 2021).", "The isomer shift is against InSb, from the density at the nucleus by a straight line that is fitted to the measured shifts of 16 sites. In our tests that line put InSb itself at +0.47 mm/s, and not at zero. How well it ranks similar crystals hasn't been tested.", "Spin–orbit coupling is left out, which can move the gradients at and beside Au and Sb. In our tests it moved some heavy elements' by next to nothing, and Bi's in Bi₂Se₃ by over half."], "structure": {"cell": {"a": 4.29, "b": 24.54, "c": 4.739}, "sites": [["La", "4c", 0, 0.059, 0.25], ["La", "4c", 0, 0.3187, 0.25], ["Au", "4c", 0, 0.4594, 0.25], ["Sb", "4c", 0, 0.1871, 0.25]], "relaxed_in": "r²SCAN+rVV10", "starting_structure": "a calculated one from the Alexandria database"}, "values": {"sites": {"Sb": {"isomer_shift_mm_per_s": 0.96, "quadrupole_coupling_mm_per_s": -0.56, "Vzz_1e21_V_per_m2": 1.27, "asymmetry": 0.47, "Vzz_axis": "along b (towards a neighbouring La)"}}}, "ground_state": {"method": "r²SCAN+rVV10", "program": "dft", "energy_above_hull_meV_per_atom": 97, "magnetic_order": "none"}, "notes_on_the_results": {"notes": ["By Löwdin's projections, Sb's valence shell holds 1.52 s and 3.83 p electrons, of which the p orbital along the axis of Vzz holds 1.26 electrons, and the two across it 1.29 each on average. These counts move charge from anions to cations, so they compare only between sites with like neighbours, and to about 0.03 electron. In our tests an imbalance of under 0.2 electron followed the gradient poorly. In a few test crystals an s electron was worth about −19 mm/s of shift, and a p electron +1."]}, "run_times": {"this_property": ["r²SCAN+rVV10 single point with electric field gradients, 2 runs (8 atoms): 17 s (800 k-points) and 24 s (1,600 k-points) on 16 vCPUs (AMD EPYC).", "r²SCAN+rVV10 single point (8 atoms, 432 k-points): 17 s on 16 vCPUs (AMD EPYC).", "Together these used 15 vCPU-minutes."]}}